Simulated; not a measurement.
{"formula": "Ba2YbNbO6", "space_group": "Fm-3m", "property": "electronic permittivity and Born charges", "method": {"name": "HSE06 perturbation theory, with the ions held, on the structure from r²SCAN, in its magnetic order and averaged over that order's domains", "program": "dft", "known_error": "In our tests of HSE06 on 15 magnetic insulators, beside four in which it gave no value or didn't finish, the electronic permittivity was typically 6% from the measured one, and no crystal's mean error was much over 10%, except in two compounds of Eu, whose values were 20 and 51% too high."}, "notes": ["The indices and the reflectance, at normal incidence, hold well below the gap and above the vibrations, and the polarisability is by Clausius and Mossotti's relation.", "Tensors have x along a and y in the plane of a and b, and a Born tensor is that of the atom at its site's listed position, with a row for each direction of the field.", "The values leave out spin–orbit coupling.", "The remaining notes are on the crystal's structure and ground state.", "r²SCAN binds trivalent Yb too weakly, by about 0.6 eV for each Yb atom beyond its usual error, and divalent YbCl₂ by 0.4, in our tests against measurement. It also puts Yb's filled 4f levels too high, which narrows the gap of a compound of divalent Yb or closes it.", "Beside the open 4f shell of trivalent Ce, Eu or Yb, the gap in r²SCAN usually opens at the 4f levels, and was 4 to 8 times too narrow in our tests on five oxides.", "With spin–orbit coupling a gap in r²SCAN is usually too narrow, so it needn't be nearer the real one than the gap without.", "r²SCAN can choose the wrong magnetic order, or give one to a crystal that really has none."], "caution": "Some of these results are doubtful; see the notes after them.", "values": {"electronic_permittivity": 4.27, "refractive_index": 2.07, "principal_refractive_indices": [2.066, 2.066, 2.066], "birefringence": 0.0, "reflectance_below_the_gap": 0.121, "electronic_polarisability_Å3_per_formula_unit": 18.4, "electronic_permittivity_tensor": [[4.27, 0, 0], [0, 4.27, 0], [0, 0, 4.27]], "born_charges_e": [{"site": "Ba", "mean": 2.74}, {"site": "Yb", "mean": 4.66}, {"site": "Nb", "mean": 6.79}, {"site": "O", "mean": -2.82, "tensor": [[-4.6, 0, 0], [0, -1.93, 0], [0, 0, -1.93]]}]}, "structure": {"cell": {"a": 8.4}, "sites": [["Ba", "8c", 0.25, 0.25, 0.25], ["Yb", "4a", 0, 0, 0], ["Nb", "4b", 0.5, 0.5, 0.5], ["O", "24e", 0.2624, 0, 0]], "relaxed_in": "r²SCAN", "starting_structure": "a calculated one from the Materials Project"}, "ground_state": {"method": "r²SCAN", "program": "dft", "energy_above_hull_meV_per_atom": 0, "magnetic_order": "ferromagnetic", "kind_of_order_is_decided_in_this_method": false}, "notes_on_the_results": {"notes": ["Where the gap without exact exchange is narrow or closed, as it is here, HSE06's electronic permittivity can be far off.", "The structure's stability wasn't tested in HSE06. In r²SCAN a vibration at Γ is imaginary, at 44i cm⁻¹.", "The remaining notes are on the crystal's structure and ground state.", "A distortion to a lower symmetry strains the crystal by up to 0.2%, which is averaged out in the structure that is given."]}, "run_times": {"this_property": ["HSE06 single point (10 atoms, 4×4×4 k-mesh, spin-polarised): 75 s on 16 vCPUs (AMD EPYC).", "HSE06 DFPT permittivity and Born charges with their ground state (10 atoms, 4×4×4 k-mesh, spin-polarised): 5.2 min on 32 vCPUs (AMD EPYC).", "Together these used 3.1 vCPU-hours."]}}